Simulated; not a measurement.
{"formula": "As2O5", "space_group": "P4_12_12", "property": "Pockels effect", "method": {"name": "r²SCAN perturbation theory for χ⁽²⁾, the Raman tensors, the Born charges and the vibrations at Γ, in a clamped cell at 0 K and at low optical frequency", "program": "The DFT code, with our own scripts for combining those by Veithen, Gonze and Ghosez's formula", "known_error": "In our tests on ten bulk crystals with gaps over 1.5 eV in r²SCAN, a main entry was typically 16% from the measured one and 0.6 to 1.3 times it, but three or four times off against films of AlN and GaN, and other entries were rougher."}, "notes": ["r is in Voigt's notation, with x, y and z along a, b and c. Symmetry gives the entries that aren't listed, and all change sign in the inverted crystal.", "Each largest value is over all polarisations of the light and directions of the field. The field's sense, which isn't given, is the one that makes r positive, and its parts' signs follow that.", "A field E changes the refractive index n by −n³rE/2.", "The remaining notes are on the crystal's structure and ground state.", "A measured crystal that otherwise matches it is reported with a distortion to a lower symmetry, which the calculated one lacks.", "The gap in r²SCAN is typically 20 to 30% too narrow, by our tests."], "structure": {"cell": {"a": 8.609, "c": 4.634}, "sites": [["As", "4a", 0.0978, 0.0978, 0], ["As", "4a", 0.7159, 0.7159, 0], ["O", "4a", 0.4444, 0.4444, 0], ["O", "8b", 0.0244, 0.7552, 0.6742], ["O", "8b", 0.1554, 0.264, 0.7692]], "relaxed_in": "r²SCAN", "starting_structure": "a measured one from the Crystallography Open Database"}, "values": {"largest_r_pm_per_V": 0.42, "largest_n3r_pm_per_V": 2.61, "largest_n3r_over_the_permittivity_along_the_field_pm_per_V": 0.32, "of_the_largest_r": {"light_polarised": "at θ = 45° from z, at any φ", "field": "at θ = 90° from z and at the light's φ plus 90°", "electrons_part_pm_per_V": 0.0, "ions_part_pm_per_V": 0.42, "clamped_permittivity_along_the_field": 8.07, "vibrations_that_give_most": [{"frequency_cm-1": 577, "part_pm_per_V": 0.28, "kinetic_energy": "76% on O and 24% on As"}, {"frequency_cm-1": 447, "part_pm_per_V": 0.16, "kinetic_energy": "86% on O and 14% on As"}, {"frequency_cm-1": 285, "part_pm_per_V": 0.15, "kinetic_energy": "76% on O and 24% on As"}]}, "r_pm_per_V": {"r41": 0.42}, "electrons_parts_pm_per_V": {"r41": 0.0}, "ions_parts_pm_per_V": {"r41": 0.42}, "refractive_indices_for_light_polarised": {"across c": 1.819, "along c": 1.866}}, "ground_state": {"method": "r²SCAN", "program": "dft", "energy_above_hull_meV_per_atom": 0, "magnetic_order": "none"}, "notes_on_the_results": {"notes": ["The electrons' response keeps r²SCAN's own gap, which is about 2.4 eV on its k-mesh, though a mesh can miss the band edges. The cell is clamped, as above its acoustic resonances, so the part that a piezoelectric strain adds is left out.", "The product n³r is largest for about the same light and field as r.", "The ratio of n³r to the clamped permittivity along the field is largest for about the same light and field as r."]}, "run_times": {"this_property": ["r²SCAN DFPT Raman tensors and χ⁽²⁾ with their ground state (28 atoms, 45 k-points, further k-points of its own for the field's response): 3.4 min on 16 vCPUs (AMD EPYC).", "r²SCAN DFPT Γ-point phonons, permittivity and Born charges with their ground state (28 atoms, 54 k-points, further k-points of its own for the field's response): 1.9 min on 16 vCPUs (AMD EPYC).", "Together these used 85 vCPU-minutes."]}}